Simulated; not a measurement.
{"formula": "Ca2Ag3Ga4Sn", "space_group": "P-4m2", "property": "electric field gradients and quadrupole couplings", "method": {"name": "r²SCAN", "program": "dft", "known_error": "In our tests on 74 crystals, 83 quadrupole couplings of various elements lay typically 10% from the measured ones, and within 25% four times in five, though small ones can be far off."}, "notes": ["The gradients are for atoms at rest. Vzz is the tensor's principal value of largest size. A coupling is the size of eQVzz/h, for the isotope's tabulated quadrupole moment Q (Stone, IAEA, INDC(NDS)-0833, 2021). A site's number counts its element's sites in the structure's order.", "Spin–orbit coupling is left out, which can move the gradients at and beside Sn. In our tests it moved some heavy elements' by next to nothing, and Bi's in Bi₂Se₃ by over half.", "The remaining notes are on the crystal's structure and ground state.", "r²SCAN puts grey tin, the reference for Sn, about 0.1 eV per atom too far below white tin, the metal (against the real difference in Mehl et al., arXiv:2010.07168). So a metal's formation energy can be about 0.1 eV too high for each Sn atom, as our fit to measured intermetallics also finds, with a wide scatter. That changes its energy above the hull only where elemental Sn is a competing phase."], "caution": "Some of these results are doubtful; see the notes after them.", "structure": {"cell": {"a": 4.269, "c": 11.615}, "sites": [["Ca", "2g", 0, 0.5, 0.257], ["Ag", "1a", 0, 0, 0], ["Ag", "2g", 0, 0.5, 0.6351], ["Ga", "1c", 0.5, 0.5, 0.5], ["Ga", "1d", 0, 0, 0.5], ["Ga", "2g", 0, 0.5, 0.8517], ["Sn", "1b", 0.5, 0.5, 0]], "relaxed_in": "r²SCAN", "starting_structure": "a calculated one from the Alexandria database"}, "values": {"sites": {"Ca": {"Vzz_1e21_V_per_m2": 1.55, "asymmetry": 0.37, "isotope": "43Ca", "quadrupole_coupling_size_MHz": 1.53, "highest_NQR_line_MHz": 0.323}, "Ag1": {"Vzz_1e21_V_per_m2": -2.35, "asymmetry": 0.0}, "Ag2": {"Vzz_1e21_V_per_m2": -4.42, "asymmetry": 0.22}, "Ga1": {"Vzz_1e21_V_per_m2": -4.71, "asymmetry": 0.0, "Vzz_axis": "along c", "isotope": "69Ga", "quadrupole_coupling_size_MHz": 19.5, "highest_NQR_line_MHz": 9.74}, "Ga2": {"Vzz_1e21_V_per_m2": -3.85, "asymmetry": 0.0, "Vzz_axis": "along c", "isotope": "69Ga", "quadrupole_coupling_size_MHz": 15.9, "highest_NQR_line_MHz": 7.95}, "Ga3": {"Vzz_1e21_V_per_m2": -3.25, "asymmetry": 0.09, "Vzz_axis": "along c (towards a neighbouring Ag)", "isotope": "69Ga", "quadrupole_coupling_size_MHz": 13.4, "highest_NQR_line_MHz": 6.73}, "Sn": {"Vzz_1e21_V_per_m2": -5.3, "asymmetry": 0.0}}}, "ground_state": {"method": "r²SCAN", "program": "dft", "energy_above_hull_meV_per_atom": 67, "magnetic_order": "none"}, "notes_on_the_results": {"notes": ["By Löwdin's projections, Ga1's p orbital along the axis of Vzz holds 0.97 electrons, and the two across it 0.72 each on average; Ga2's p orbital along the axis of Vzz holds 0.94 electrons, and the two across it 0.72 each on average; Ga3's p orbital along the axis of Vzz holds 0.88 electrons, and the two across it 0.84 each on average. These counts move charge from anions to cations, so they compare only between sites with like neighbours, and to about 0.03 electron. In our tests such counts followed large changes of a gradient, but not always those of about 10%.", "At Ca, Ag1, Ag2 and Sn, a coarser mesh of k-points may change the gradient by up to a quarter, or by 0.04 × 10²¹ V/m² where it is small."]}, "run_times": {"this_property": ["r²SCAN single point with electric field gradients, 2 runs (10 atoms): 18 s (968 k-points) and 28 s (1,960 k-points) on 16 vCPUs (AMD EPYC).", "r²SCAN single point (10 atoms, 384 k-points): 35 s on 4 vCPUs (AMD EPYC).", "Together these used 15 vCPU-minutes."]}}